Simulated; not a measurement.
{"formula": "Cd3O2Cl2", "space_group": "P2_1/c", "property": "band gap", "method": {"name": "HSE06, without phonons or spin–orbit coupling, but for the values that name the coupling", "program": "dft", "known_error": "In our tests on 31 oxides and halides of Zn, Cd, Ga, In, Ge, Sn or Sb, HSE06's gap was nearly always narrower than the measured one, by 0.55 eV on average."}, "notes": ["HSE06's band edges were sought on its k-mesh, at points where the ground state's bands lie at or near their edges, and where its own levels pointed to a narrower gap. So a place that symmetry doesn't fix is usually taken from those bands, and is only rough.", "Coordinates of k are in the reciprocal axes of the conventional cell."], "structure": {"cell": {"a": 6.403, "b": 6.725, "c": 6.69, "beta": 115.81}, "sites": [["Cd", "2a", 0, 0, 0], ["Cd", "4e", 0.4126, 0.1281, 0.7718], ["O", "4e", 0.3324, 0.1132, 0.0636], ["Cl", "4e", 0.1923, 0.6346, 0.9332]], "relaxed_in": "r²SCAN", "starting_structure": "a calculated one from the Materials Project"}, "values": {"band_gap_eV": 2.68, "gap_type": "indirect", "valence_top_at": "near k = (0.5, 0.34, 0)", "conduction_bottom_at": "Γ", "least_direct_gap_eV": 2.84, "least_direct_gap_at": "Γ", "band_gap_with_spin_orbit_eV": 2.68}, "ground_state": {"method": "r²SCAN", "program": "dft", "energy_above_hull_meV_per_atom": 0, "band_gap_eV": 1.78, "magnetic_order": "none"}, "notes_on_the_results": {"notes": ["Spin–orbit coupling doesn't change the gap in r²SCAN on this structure, and so is taken not to change HSE06's."]}, "run_times": {"this_property": ["HSE06 single point with band energies (14 atoms, 36 k-points, bands at 5 k-points): 51 s on 16 vCPUs (AMD EPYC).", "r²SCAN+SOC single point with band energies (14 atoms, 36 k-points, with a search for the band edges over many further k-points): 15 s on 16 vCPUs (AMD EPYC).", "Together these used 18 vCPU-minutes.", "Of these, the runs added for a study of the band edges with spin–orbit coupling (methods run: r²SCAN+SOC) used 4.0 vCPU-minutes.", "A calculation may also rest on runs that weren't added for it."]}}